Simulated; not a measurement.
{"formula": "LaAs2P", "space_group": "Pm", "property": "phonon spectrum", "method": {"name": "harmonic phonons by finite displacements in r²SCAN", "program": "The DFT code for the forces and phonopy 4.13 for the interpolation, with our own scripts for the force constants and sums", "known_error": "In our tests on crystals that r²SCAN makes metals without moments, the entropy at 298 K was typically 2% from the measured one and at worst 13% too low (13 crystals), the highest optical frequency at Γ, without any longitudinal shift, typically 4% and at worst 14% (14), and the zone's boundary wasn't tested."}, "notes": ["The force constants are from frozen waves at 8 distinct wavevectors, on a superlattice that is at least 8 Å across.", "The electrons are smeared by 0.15 eV, which weakens any anomaly that comes from the Fermi surface.", "On a superlattice under 10 Å across the displacements may be off by 5% or more, since it has few of the long waves on which they rest.", "The sums over the modes are given whether or not the crystal survives to each temperature, and leave out anharmonicity, thermal expansion and the electrons' part.", "The k-points can move a metal's low modes far: in our tests a denser mesh raised one by half in one metal, and made a large imaginary one real in another.", "An instability that the Fermi surface causes between the calculated wavevectors could be missed, as could a weak one to a uniform strain.", "The Debye temperature is that of a Debye spectrum with the same mean frequency, and can lie far from the usual one, which rests on the sound waves.", "The dispersion's lines are in the reciprocal axes of the conventional cell, and run from Γ up to the wave that doubles the primitive cell. A point with * is interpolated, which is least sure for the lowest branches, and can make a real mode imaginary. On a superlattice under 10 Å across, a low mode with * can be off by half or more, as one was in our test of HfVGe.", "Wavevectors q are in the reciprocal axes of the conventional cell."], "caution": "Some of these results are doubtful; see the notes after them.", "structure": {"cell": {"a": 4.241, "b": 4.035, "c": 5.927, "beta": 110.02}, "sites": [["La", "1a", 0, 0, 0], ["As", "1a", 0.2852, 0, 0.5716], ["As", "1b", 0.6301, 0.5, 0.5284], ["P", "1b", 0.5515, 0.5, 0.1267]], "relaxed_in": "r²SCAN", "starting_structure": "a calculated one from the Alexandria database"}, "values": {"has_imaginary_modes": false, "highest_frequency_cm-1": 363, "optical_frequencies_at_gamma_cm-1": [73, 95, 124, 156, 163, 215, 229, 244, 358], "frequencies_at_zone_boundary_cm-1": {"q = (0, 0, 1/2)": [52, 62, 62, 75, 110, 124, 148, 152, 215, 227, 247, 363], "q = (1/2, 0, 0)": [61, 80, 93, 102, 104, 134, 175, 182, 220, 223, 265, 351], "q = (1/2, 0, 1/2)": [65, 70, 93, 100, 123, 145, 157, 180, 218, 221, 263, 351], "q = (0, 1/2, 0)": [67, 93, 99, 113, 123, 154, 163, 177, 195, 238, 262, 347], "q = (1/2, 1/2, 1/2)": [78, 92, 107, 112, 116, 120, 150, 160, 177, 251, 253, 355], "q = (1/2, 1/2, 0)": [85, 90, 103, 108, 109, 125, 160, 163, 178, 246, 249, 354], "q = (0, 1/2, 1/2)": [89, 96, 98, 108, 122, 149, 162, 174, 196, 236, 262, 348]}, "dispersion_cm-1": {"(ζ, 0, 0)": {"ζ = 0": [0, 0, 0, 73, 95, 124, 156, 163, 215, 229, 244, 358], "ζ = 1/8*": [26, 29, 47, 75, 97, 127, 161, 161, 217, 228, 248, 357], "ζ = 1/4*": [49, 51, 76, 83, 104, 134, 159, 170, 219, 225, 256, 354], "ζ = 3/8*": [58, 71, 87, 96, 108, 135, 169, 179, 221, 222, 263, 352], "ζ = 1/2": [61, 80, 93, 102, 104, 134, 175, 182, 220, 223, 265, 351]}, "(0, ζ, 0)": {"ζ = 0": [0, 0, 0, 73, 95, 124, 156, 163, 215, 229, 244, 358], "ζ = 1/8*": [25, 27, 53, 86, 97, 124, 161, 163, 211, 234, 243, 356], "ζ = 1/4*": [46, 53, 94, 97, 117, 126, 162, 173, 201, 241, 246, 352], "ζ = 3/8*": [62, 76, 102, 112, 122, 145, 163, 177, 195, 239, 258, 349], "ζ = 1/2": [67, 93, 99, 113, 123, 154, 163, 177, 195, 238, 262, 347]}, "(0, 0, ζ)": {"ζ = 0": [0, 0, 0, 73, 95, 124, 156, 163, 215, 229, 244, 358], "ζ = 1/8*": [17, 18, 34, 72, 94, 124, 156, 162, 215, 228, 244, 358], "ζ = 1/4*": [33, 36, 66, 70, 90, 125, 154, 159, 215, 228, 245, 360], "ζ = 3/8*": [46, 53, 66, 81, 96, 125, 153, 153, 215, 228, 246, 362], "ζ = 1/2": [52, 62, 62, 75, 110, 124, 148, 152, 215, 227, 247, 363]}}, "density_of_states": {"bin_width_cm-1": 20, "percent_of_modes": [0, 1, 3, 10, 13, 14, 9, 9, 10, 4, 4, 6, 10, 1, 0, 0, 0, 8, 0]}, "mean_frequency_cm-1": 163, "mean_frequency_by_element_cm-1": {"La": 115, "As": 142, "P": 252}, "debye_temperature_of_the_mean_frequency_K": 312, "widest_gap_cm-1": 82, "branch_groups": [{"branches": 11, "range_cm-1": [0, 265], "kinetic_energy_percent": {"As": 52, "La": 27, "P": 20}}, {"branches": 1, "range_cm-1": [347, 363], "kinetic_energy_percent": {"P": 76, "As": 23}}], "zero_point_energy_meV_per_atom": 30.3, "vibrational_free_energy_meV_per_atom": {"50 K": 30, "100 K": 25, "200 K": 5, "298 K": -26, "600 K": -165, "1000 K": -408}, "vibrational_entropy_J_per_K_mol_atoms": {"50 K": 3.9, "100 K": 12.4, "200 K": 25.9, "298 K": 34.9, "600 K": 51.8, "1000 K": 64.4}, "isochoric_heat_capacity_J_per_K_mol_atoms": {"50 K": 8.1, "100 K": 16.3, "200 K": 21.9, "298 K": 23.4, "600 K": 24.6, "1000 K": 24.8}, "isochoric_specific_heat_at_298_K_J_per_g_K": 0.293, "mean_on_site_force_constant_N_per_m": {"La": 123, "As": 108, "P": 127}, "rms_displacement_along_one_axis_at_298_K_Å": {"La": 0.079, "As": 0.097, "P": 0.088}, "rms_displacement_along_one_axis_at_0_K_Å": {"La": 0.035, "As": 0.044, "P": 0.051}, "rms_displacement_by_axis_at_298_K_Å": {"La": {"a": 0.075, "b": 0.075, "c": 0.084}, "As": {"a": 0.101, "b": 0.098, "c": 0.09}, "P": {"a": 0.081, "b": 0.085, "c": 0.093}}}, "ground_state": {"method": "r²SCAN", "program": "dft", "energy_above_hull_meV_per_atom": 43, "magnetic_order": "none"}, "notes_on_the_results": {"notes": ["The zone's boundary is listed only where a wave doubles the cell. The softest mode there has 59% of its kinetic energy on La, 26% on As and 15% on P, and moves the atoms mostly along b.", "It's calculated as a metal, without LO–TO splitting, so if the real crystal has a gap, the top of each band of modes may be too low.", "The remaining notes are on the crystal's structure and ground state.", "The ground state's bands, in r²SCAN, touch or overlap only slightly, and that functional can close a real gap."]}, "run_times": {"this_property": ["r²SCAN single point (4 atoms, 1,440 k-points): 52 s on 4 vCPUs (AMD EPYC).", "r²SCAN single point, 64 runs: from 18 s (4 atoms, 1,440 k-points) to 67 s (8 atoms, 720 k-points) on 16 vCPUs, summing to 37 min.", "phonopy, phonon spectrum and thermal properties from given force constants (4 atoms): 2 s on 4 vCPUs (AMD EPYC).", "phonopy, phonon density of states from given force constants (4 atoms): 2 s on 4 vCPUs (AMD EPYC).", "phonopy, phonon dispersion from given force constants (4 atoms): 2 s on 4 vCPUs (AMD EPYC).", "Together these used 9.9 vCPU-hours."]}}